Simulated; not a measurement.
{"property": "core-level binding energies and their shifts (XPS)", "surface": "bare anatase TiO₂(101)", "species": "TiCl4 (titanium tetrachloride), adsorbed whole. Its Ti is bonded to 2 O of the surface; 3 of its Cl are each bonded to 1 Ti of the surface.", "structure_from": "r²SCAN+rVV10 in our DFT code relaxed it, after a search with a learned potential. It's the lowest structure found in which the adsorbate stays whole, and its reactions, which may lead lower, weren't searched for. In that functional it lies at -1.78 eV from the clean slab and the free adsorbate.", "series": ["Core levels after adsorption of compounds of Ti on bare anatase TiO₂(101), changing the ligands", "Core levels after adsorption of the compounds MCl4 on bare anatase TiO₂(101), changing the central atom M", "Core levels after adsorption of TiCl4 on bare oxides, changing the oxide", "Core levels after adsorption of TiCl4 on bare TiO₂ and SrTiO₃, changing the form and face"], "slab": "The slab was cut from the bulk crystal, with 4 corrugated layers, of which the lowest is held. Its back is bare and relaxed. Here its cell has 96 O, 49 Ti and 4 Cl in all, on 1.16 nm², which makes 0.86 of the added species per nm².", "definition": "A binding energy is the energy that takes one electron out of that atom's core shell, with the other electrons relaxed and the nuclei held, as in the main line of an X-ray photoelectron spectrum (XPS). It counts from the clean face's vacuum level, with the substrate's own lines held where they are on the clean face, as spectra are aligned in practice. A measured spectrum counts from the sample's Fermi level, and so lies several eV lower, so it's the distances between the lines here, the substrate's included, that compare with one. A shift is this line less the other, so that a positive one is a higher binding energy. Its initial-state part is the change in the depth of the shell's Kohn–Sham level without a hole, and its final-state part is the rest, which is negative where the hole is better screened. Satellites, multiplets and vibrations are left out.", "method": "Plane-wave PAW DFT in VASP 6.6.1, in r²SCAN, HSE06 and PBEsol, all on that one structure, with a cutoff of 450 eV, real-space projectors, Gaussian smearing of 0.05 eV, the Γ point, and the Coulomb kernel cut off across the vacuum. The PAW files are O, Ti_sv and Cl_GW. Each energy is the difference of two self-consistent total energies, with and without the hole (ΔSCF). The hole is spherical and has no spin, and the rest of the core is frozen. The runs have no spin. The electron leaves the slab. Our own classical correction turns the thin slab, with a hole in every cell, into a thick solid with one hole. It treats the hole as a charge in a layered dielectric (after Komsa and Pasquarello, Phys. Rev. Lett. 110, 095505, 2013), whose permittivity is the slab's own answer to a field in r²SCAN. With a hole the bands' fillings are held, with few or no empty bands, so VASP's warnings of too few bands and of their order are expected. The energy is minimised until a step gains under 3 meV, or for at most 16 steps (twice, if those still gain over 30), in PBEsol from the ground state's orbitals, and then in each other functional from the last one's. That aims at the state which grows out of the ground state, though where the hole pulls an empty level down, electrons can drift into it. Charges are Bader's, from critic2, and count the hole's own. They're only a rough guide to a shift, since a hole makes its atom's basin swell, and the border between two atoms of one element moves easily. So a species' gain of Bader electrons overstates what the hole draws from the slab, most of all where its atom is bonded to the surface. A bond here is a distance within about 0.4 Å of the sum of two covalent radii.", "scale": "The calculation gives only differences, so each functional is made to match one measured line of each element, which no shift depends on: Ti 2p3/2 at 453.8 eV from the Fermi level in titanium (as given by the X-Ray Data Booklet), with HSE06 made to match r²SCAN on TiCl4 gas instead; Cl 2p3/2 at 207.39 eV in HCl gas (as given by Beach, 1985); O 1s at 539.9 eV in H2O gas (as given by Ozaki et al., 2016). ", "known_errors": "Our lab check was on OH, water and small molecules on oxides, half of them on TiO₂. r²SCAN missed 14 measured shifts between two lines of one element in one sample by 0.30 eV on average, or 11% of their mean size (HSE06 by 0.31 eV and PBEsol by 0.29 eV), and by 1.1 at most, and had the right sign in 14 of the 14 of 0.2 eV or more. It missed 4 distances between lines of unlike elements by 0.34 eV on average, or 0.16% (HSE06 by 0.26 eV and PBEsol by 0.53 eV), and by 0.5 at most. That met our own marks. It had no case like this one, with such a species on this sort of substrate, so these values' errors may be larger. A transition metal's own line in a compound is less sure: r²SCAN missed 6 measured shifts of Ti, Cr, Fe and Co between gases by 0.45 eV on average, or 18% (HSE06 by 0.30 eV). The scale of Ti is set in a metallic crystal, and carries over to other materials less well. On such scales r²SCAN's binding energies of gases were off from measurements by -0.1 to +0.1 eV for Sn, -1.2 to -0.3 eV for Ti, -1.1 to -0.3 eV for Cr, +0.3 to +0.4 eV for Fe and +0.2 to +0.9 eV for Co (at most 0.3%), and no other element was tested. A distance between such a line and another element's has that error too, and shifts between like compounds should be surer. On the molecules by which we chose the PAW files, r²SCAN's shifts differed on average from those of all-electron PySCF, whose whole core relaxes, by 0.09 eV for Ti (3%; 3 molecules; 0.10 eV in the final-state part alone), 0.09 eV for Cl (3%; 7 molecules; 0.03 eV in the final-state part alone) and 0.03 eV for O (2%; 8 molecules; 0.05 eV in the final-state part alone). In tests on a few insulators and semiconductors, a line moved by 0.03 eV on average and 0.16 at most with the holes twice as far apart, at the same coverage (21 holes, in PBEsol); by 0.03 eV on average and 0.10 at most with a thicker slab (9 holes, in PBEsol); by 0.01 eV on average and 0.08 at most with a finer k-mesh (15 holes, in PBEsol); by 0.03 eV on average and 0.13 at most with a cutoff of 600 eV and exact projectors (9 holes, in r²SCAN). Between our thin slabs of one compound, the distance of the substrate's own lines from each other varies by up to about 0.4 eV (0.7 in SrTiO₃). No shift of a surface species from a free molecule was checked against measurements, and such a one also has the error of the face's vacuum level. The lines are for this coverage, and include the field of the species in the other cells. In three PBEsol tests outside metals, a quarter of the coverage moved a line by 0.14 to 0.37 eV, or 14 to 27% of the species' change to the vacuum level. A line also depends on its structure: bonds 0.02 Å shorter moved one molecule's Hf 4f by 0.22 eV.", "substrate": {"about": "Its own lines are of a hole on one atom near the clean slab's middle, which is only 6 Å under its outermost atoms, moved by their initial-state shifts to the mean of that element's atoms there.", "binding_energy_eV": {"Ti 2p3/2": {"r²SCAN": 463.4, "HSE06": 463.7, "PBEsol": 462.98}, "O 1s": {"r²SCAN": 535.58, "HSE06": 535.64, "PBEsol": 535.67}}, "electronic_permittivity_in_the_slab's_middle_in_r²SCAN": 5.4, "change_of_the_vacuum_level_from_the_clean_face's_in_r²SCAN_eV": 0.77}, "lines": [{"line": "Ti 2p3/2", "atom": "Ti1", "which_is": "Ti in TiCl4, bonded to 4 Cl, and to 2 O of the surface", "atoms_like_it_with_itself": 1, "bond_lengths_ang": {"Cl": [2.22, 2.48, 2.55, 2.55], "surface O": [1.9, 1.91]}, "height_over_the_clean_face's_outermost_heavy_atom_ang": 1.2, "binding_energy_eV": {"r²SCAN": 463.38, "HSE06": 463.54, "PBEsol": 462.95}, "shifts": [{"from": "the substrate's own line", "eV": {"r²SCAN": -0.02, "HSE06": -0.15, "PBEsol": -0.04}, "initial-state_part_in_r²SCAN_eV": 0.23, "final-state_part_in_r²SCAN_eV": -0.25}, {"from": "free TiCl4's Ti bonded to 4 Cl", "eV": {"r²SCAN": -1.58, "HSE06": -1.41, "PBEsol": -1.61}, "initial-state_part_in_r²SCAN_eV": 0.17, "final-state_part_in_r²SCAN_eV": -1.75}], "in_r²SCAN": {"bader_charge_without_and_with_the_hole_e": [2.15, 1.89], "species'_gain_of_bader_electrons_with_the_hole": 0.58, "correction_for_the_hole's_images_already_included_eV": 3.41}}, {"line": "Cl 2p3/2", "atom": "Cl2", "which_is": "Cl in TiCl4, bonded to Ti, and to Ti of the surface", "atoms_like_it_with_itself": 3, "bond_lengths_ang": {"Ti": [2.55], "surface Ti": [2.41]}, "height_over_the_clean_face's_outermost_heavy_atom_ang": 1.6, "binding_energy_eV": {"r²SCAN": 203.68, "HSE06": 203.77, "PBEsol": 203.72}, "shifts": [{"from": "free TiCl4's Cl bonded to Ti", "eV": {"r²SCAN": -2.35, "HSE06": -2.3, "PBEsol": -2.31}, "initial-state_part_in_r²SCAN_eV": -0.84, "final-state_part_in_r²SCAN_eV": -1.51}], "in_r²SCAN": {"bader_charge_without_and_with_the_hole_e": [-0.57, 0.05], "species'_gain_of_bader_electrons_with_the_hole": 0.29, "range_of_the_like_atoms'_initial-state_shifts_from_this_one_eV": [-0.12, 0.0], "correction_for_the_hole's_images_already_included_eV": 3.39}}, {"line": "Cl 2p3/2", "atom": "Cl3", "which_is": "Cl in TiCl4, bonded to Ti", "atoms_like_it_with_itself": 1, "bond_lengths_ang": {"Ti": [2.22]}, "height_over_the_clean_face's_outermost_heavy_atom_ang": 3.4, "binding_energy_eV": {"r²SCAN": 203.37, "HSE06": 203.46, "PBEsol": 203.43}, "shifts": [{"from": "free TiCl4's Cl bonded to Ti", "eV": {"r²SCAN": -2.65, "HSE06": -2.61, "PBEsol": -2.6}, "initial-state_part_in_r²SCAN_eV": -1.14, "final-state_part_in_r²SCAN_eV": -1.51}], "in_r²SCAN": {"bader_charge_without_and_with_the_hole_e": [-0.49, 0.11], "species'_gain_of_bader_electrons_with_the_hole": 0.36, "correction_for_the_hole's_images_already_included_eV": 3.61}}, {"line": "Ti 2p3/2", "atom": "Ti4", "which_is": "surface Ti bonded to 5 O, and to Cl of the species", "atoms_like_it_with_itself": 3, "bond_lengths_ang": {"O": [1.86, 1.94, 1.94, 1.94, 2.05], "species Cl": [2.41]}, "height_over_the_clean_face's_outermost_heavy_atom_ang": -0.8, "doubt": "Its energy was slow to settle, probably as electrons drifted into a level that the hole pulls down. So every functional's value may include some or all of that transfer, and a measured line may be split, or lie higher. ", "binding_energy_eV": {"r²SCAN": 463.37, "HSE06": 463.65, "PBEsol": 462.94}, "shifts": [{"from": "the substrate's own line", "eV": {"r²SCAN": -0.03, "HSE06": -0.05, "PBEsol": -0.05}, "initial-state_part_in_r²SCAN_eV": 0.02, "final-state_part_in_r²SCAN_eV": -0.05}], "in_r²SCAN": {"bader_charge_without_and_with_the_hole_e": [2.28, 2.05], "range_of_the_like_atoms'_initial-state_shifts_from_this_one_eV": [-0.24, 0.0], "correction_for_the_hole's_images_already_included_eV": 3.2}}, {"line": "O 1s", "atom": "O5", "which_is": "surface O bonded to 2 Ti, and to Ti of the species", "atoms_like_it_with_itself": 2, "bond_lengths_ang": {"Ti": [1.94, 2.05], "species Ti": [1.9]}, "height_over_the_clean_face's_outermost_heavy_atom_ang": 0.0, "binding_energy_eV": {"r²SCAN": 535.75, "HSE06": 535.83, "PBEsol": 535.83}, "shifts": [{"from": "the substrate's own line", "eV": {"r²SCAN": 0.17, "HSE06": 0.19, "PBEsol": 0.16}, "initial-state_part_in_r²SCAN_eV": 0.12, "final-state_part_in_r²SCAN_eV": 0.05}], "in_r²SCAN": {"bader_charge_without_and_with_the_hole_e": [-1.15, -0.76], "correction_for_the_hole's_images_already_included_eV": 3.26}}], "agreement_of_the_functionals": {"shifts_whose_sign_they_agree_on": 4, "shifts_whose_sign_they_disagree_on": 0, "other_shifts_within_0.1_eV_of_zero_in_one_or_more": 2, "their_mean_span": "0.08 eV, or 7% of the shifts' mean size"}, "clean_face's_top_atoms'_binding_energies_in_r²SCAN_eV": ["O bonded to 2 Ti, 0.0 Å deep: 535.58", "Ti bonded to 5 O, 0.9 Å deep: 463.26", "O bonded to 3 Ti, 0.6 Å deep: 535.92", "Ti bonded to 6 O, 1.4 Å deep: 463.46", "O bonded to 3 Ti, 1.4 Å deep: 535.66", "O bonded to 3 Ti, 2.4 Å deep: 536.18"], "structure": {"about": "In Å, with z along the outward normal. The atoms with lines are numbered, and the rest of the species and the slab's nearest atoms follow.", "cell_ang": [[11.325, 0.0, 0.0], [0.0, 10.247, 0.0], [0.0, 0.0, 27.0]], "atoms": ["Ti1 0.00 0.00 0.00", "Cl2 -1.63 -1.93 0.35", "Cl3 0.00 0.15 2.22", "Ti4 -1.91 -1.53 -2.02", "O5 -1.43 0.30 -1.23", "Cl 1.63 -1.93 0.35", "Cl 0.00 2.47 0.25", "O -2.02 -0.44 -3.51", "O 1.43 0.30 -1.23", "Ti -1.85 1.42 -2.76", "O -1.90 -3.36 -2.66", "O 0.00 -1.88 -2.15", "O -3.80 -1.95 -1.89", "Ti 1.91 -1.53 -2.02", "Ti 0.00 3.70 -1.93", "O 0.00 1.88 -2.86", "O -1.91 3.23 -1.96", "O 1.91 3.22 -1.96", "Ti -3.80 -3.80 -2.66", "Ti 0.00 -3.80 -2.69", "O -3.76 1.70 -2.57", "O 3.80 -1.95 -1.89", "O 0.00 5.37 -1.22", "O 1.90 -3.36 -2.66"]}, "run_times": ["the ground state of a slab in VASP, in PBEsol and then r²SCAN and then HSE06, with its answer to a field (149 atoms): 5,352 s on 16 vCPUs (AMD EPYC).", "a core hole of a slab in VASP, in PBEsol and then r²SCAN and then HSE06, 5 runs (149 atoms): 2,327 to 3,352 s each on 16 vCPUs (AMD EPYC)."]}